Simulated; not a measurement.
{"formula": "C14H8N2", "space_group": "P2_1/c", "property": "effective masses", "method": {"name": "r²SCAN+rVV10 without spin–orbit coupling or phonons, as the bare bands' conductivity masses, averaged over each edge's carriers at 300 K", "program": "The DFT code and BoltzTraP2 26.3.1"}, "notes": ["A carrier's mass is the harmonic mean over directions.", "The distance to the next band is the least at one k-point, among the states within 0.1 eV of the edge.", "A density-of-states mass gives the effective density of states at 300 K, and can lie under the conductivity mass where a band isn't parabolic.", "Coordinates of k are in the reciprocal axes of the conventional cell.", "The remaining notes are on the crystal's structure and ground state.", "In a crystal of molecules, the gap in r²SCAN+rVV10 was typically 35 to 45% narrower than by G₀W₀ in our tests."], "caution": "The crystal's structure or ground state is in some doubt; see the notes after the results.", "values": {"electron_mass_mₑ": 3.3, "electron_masses_by_direction_mₑ": {"along c": 2.5, "along b": 3.2, "normal to the bc plane": 5.3}, "electron_density_of_states_mass_mₑ": 3.1, "effective_density_of_conduction_states_at_300_K_per_cm3": 1.4e+20, "conduction_bottom_at": "zone-boundary point k = (0.5, 0, 0)", "distance_to_the_next_conduction_band_eV": 0.03, "hole_mass_mₑ": 4.4, "hole_masses_by_direction_mₑ": {"at 12° from a": 3.1, "along b": 4.0, "at 12° from the normal to the ab plane": 8.9}, "hole_density_of_states_mass_mₑ": 3.7, "effective_density_of_valence_states_at_300_K_per_cm3": 1.8e+20, "valence_top_at": "Γ", "distance_to_the_next_valence_band_eV": 0.0}, "structure": {"cell": {"a": 3.733, "b": 11.27, "c": 11.478, "beta": 94.28}, "sites": [["C", "4e", 0.0044, 0.1586, 0.4444], ["C", "4e", 0.0478, 0.5608, 0.9829], ["C", "4e", 0.0789, 0.7272, 0.5228], ["C", "4e", 0.1938, 0.5826, 0.8759], ["C", "4e", 0.2225, 0.7079, 0.4151], ["C", "4e", 0.2813, 0.6958, 0.842], ["C", "4e", 0.3153, 0.5917, 0.3803], ["H", "4e", 0.0325, 0.6527, 0.5793], ["H", "4e", 0.1162, 0.1466, 0.3609], ["H", "4e", 0.2445, 0.5114, 0.8165], ["H", "4e", 0.3996, 0.7088, 0.7596], ["N", "4e", 0.3939, 0.0023, 0.8504]], "relaxed_in": "r²SCAN+rVV10", "starting_structure": "a measured one from the Crystallography Open Database"}, "ground_state": {"method": "r²SCAN+rVV10", "program": "dft", "energy_above_hull_meV_per_atom": 253, "magnetic_order": "none"}, "notes_on_the_results": {"notes": ["The remaining notes are on the crystal's structure and ground state.", "The crystal's relaxation moved far from the starting structure.", "Its volume ends 7% smaller than in the measured structure from which it began. The calculation leaves out thermal and zero-point expansion.", "The crystal's relaxation began in space group P2_1 with 48 atoms in the primitive cell, and ended within 0.03 Å of the higher symmetry of space group P2_1/c."], "on_the_method": {"known_error": "We have no test on crystals of molecules or on bands as narrow as its electrons' and holes', whose masses depend strongly on the functional, and whose real carriers often hop as small polarons."}}, "run_times": {"this_property": ["r²SCAN+rVV10 single point with band energies, 6 runs (48 atoms, 24 k-points): from 24 s (bands at 87 k-points) to 3.5 min (bands at 320 k-points) on 16 vCPUs, summing to 7.5 min.", "BoltzTraP2, band interpolation and Boltzmann transport (48 atoms, 4 bands, 617 irreducible k-points): 20 s on 4 vCPUs (AMD EPYC).", "Together these used 2.0 vCPU-hours."]}}